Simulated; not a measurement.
{"series": "Responses to fields and strains: ZrO2 with n Sr on cation sites and n Mo on cation sites, in a cell of 32 formula units, stress-free", "what_changes": "the number n", "about": "These values are gathered from the members' own records, and the series may have further members that aren't given here. A pair of members is compared in the methods that have both. The methods disagree on it if two put it in opposite orders, each by more than any stated margin, and it's otherwise too close to tell if one is within that margin. Signs are counted likewise. A percentage is null where the mean size is within the margin. Agreement between methods doesn't show that they're right.", "quantities": [{"quantity": "the polar phase's mean static permittivity", "methods_and_checks": ["DFT, for one domain at 0 K, from structures that the learned potential PET-MAD proposed. Each functional has its own relaxations. Against measurements, the static permittivity of stress-free cells in r²SCAN+rVV10 had errors of −31 to +145% (8 values) in HfO2 and its alloys and −11 to +27% (6 values) in ZrO2 and its alloys."], "members": [{"member": "n = 0 (Zr32O64)", "r²SCAN+rVV10": 25.0, "r²SCAN": 25.8, "PBEsol": 26.4, "LDA": 24.5, "HSE06": 24.8}, {"member": "n = 1 (Zr30SrMoO64)", "r²SCAN+rVV10": 27.2, "r²SCAN": 29.3, "PBEsol": 28.5, "LDA": 26.1, "HSE06": 27.4}, {"member": "n = 2 (Zr28Sr2Mo2O64)", "note": "In r²SCAN the polar cell lies 25% of the way from the pure phase to the tetragonal phase, so its piezoelectric constants can be far from an undistorted one's.", "r²SCAN+rVV10": 31.1, "r²SCAN": 55.6, "PBEsol": 31.7, "LDA": 28.7}], "agreement": {"margin": 0.3, "all methods": {"on_each_member's_sign": {"agree": 3, "disagree": 0}, "on_each_pair's_order": {"agree": 3, "disagree": 0}}, "r²SCAN against r²SCAN+rVV10": {"on_each_member's_sign": {"agree": 3, "disagree": 0}, "on_each_pair's_order": {"agree": 3, "disagree": 0}, "mean_difference": 9.13, "mean_absolute_difference_as_percent_of_the_mean_size": 32.9, "mean_absolute_difference_in_changes_between_members_as_percent_of_their_mean_size": 388.5}, "PBEsol against r²SCAN+rVV10": {"on_each_member's_sign": {"agree": 3, "disagree": 0}, "on_each_pair's_order": {"agree": 3, "disagree": 0}, "mean_difference": 1.1, "mean_absolute_difference_as_percent_of_the_mean_size": 4.0, "mean_absolute_difference_in_changes_between_members_as_percent_of_their_mean_size": 13.1}, "LDA against r²SCAN+rVV10": {"on_each_member's_sign": {"agree": 3, "disagree": 0}, "on_each_pair's_order": {"agree": 3, "disagree": 0}, "mean_difference": -1.33, "mean_absolute_difference_as_percent_of_the_mean_size": 4.8, "mean_absolute_difference_in_changes_between_members_as_percent_of_their_mean_size": 31.1}, "HSE06 against r²SCAN+rVV10": {"on_each_member's_sign": {"agree": 2, "disagree": 0}, "on_each_pair's_order": {"agree": 1, "disagree": 0}, "mean_difference": 0.0, "mean_absolute_difference_as_percent_of_the_mean_size": 0.8, "mean_absolute_difference_in_changes_between_members_as_percent_of_their_mean_size": 18.2}}}, {"quantity": "the polar phase's e33, in C/m²", "methods_and_checks": ["DFT, for one domain at 0 K, from structures that the learned potential PET-MAD proposed. Each functional has its own relaxations. Signs are for an axis along the polarisation, as counted from the fluorite structure. This quantity wasn't checked against measurements in HfO2 or ZrO2."], "members": [{"member": "n = 0 (Zr32O64)", "r²SCAN+rVV10": -1.66, "r²SCAN": -1.48, "PBEsol": -1.56, "LDA": -1.78, "HSE06": -1.41}, {"member": "n = 1 (Zr30SrMoO64)", "r²SCAN+rVV10": -1.99, "r²SCAN": -2.29, "PBEsol": -1.81, "LDA": -1.95, "HSE06": -1.75}, {"member": "n = 2 (Zr28Sr2Mo2O64)", "note": "In r²SCAN the polar cell lies 25% of the way from the pure phase to the tetragonal phase, so its piezoelectric constants can be far from an undistorted one's.", "r²SCAN+rVV10": -2.82, "r²SCAN": -6.66, "PBEsol": -2.32, "LDA": -2.34}], "agreement": {"margin": 0.015, "all methods": {"on_each_member's_sign": {"agree": 3, "disagree": 0}, "on_each_pair's_order": {"agree": 3, "disagree": 0}}, "r²SCAN against r²SCAN+rVV10": {"on_each_member's_sign": {"agree": 3, "disagree": 0}, "on_each_pair's_order": {"agree": 3, "disagree": 0}, "mean_difference": -1.32, "mean_absolute_difference_as_percent_of_the_mean_size": 66.8, "mean_absolute_difference_in_changes_between_members_as_percent_of_their_mean_size": 346.6}, "PBEsol against r²SCAN+rVV10": {"on_each_member's_sign": {"agree": 3, "disagree": 0}, "on_each_pair's_order": {"agree": 3, "disagree": 0}, "mean_difference": 0.26, "mean_absolute_difference_as_percent_of_the_mean_size": 12.1, "mean_absolute_difference_in_changes_between_members_as_percent_of_their_mean_size": 34.5}, "LDA against r²SCAN+rVV10": {"on_each_member's_sign": {"agree": 3, "disagree": 0}, "on_each_pair's_order": {"agree": 3, "disagree": 0}, "mean_difference": 0.133, "mean_absolute_difference_as_percent_of_the_mean_size": 9.9, "mean_absolute_difference_in_changes_between_members_as_percent_of_their_mean_size": 51.7}, "HSE06 against r²SCAN+rVV10": {"on_each_member's_sign": {"agree": 2, "disagree": 0}, "on_each_pair's_order": {"agree": 1, "disagree": 0}, "mean_difference": 0.245, "mean_absolute_difference_as_percent_of_the_mean_size": 13.4, "mean_absolute_difference_in_changes_between_members_as_percent_of_their_mean_size": 3.0}}}, {"quantity": "the polar phase's d33 with its plane clamped, in pm/V", "methods_and_checks": ["DFT, for one domain at 0 K, from structures that the learned potential PET-MAD proposed. Each functional has its own relaxations. Signs are for an axis along the polarisation, as counted from the fluorite structure. This quantity wasn't checked against measurements in HfO2 or ZrO2."], "members": [{"member": "n = 0 (Zr32O64)", "r²SCAN+rVV10": -4.43, "r²SCAN": -3.9, "PBEsol": -4.29, "LDA": -4.76, "HSE06": -3.56}, {"member": "n = 1 (Zr30SrMoO64)", "r²SCAN+rVV10": -5.74, "r²SCAN": -6.82, "PBEsol": -5.36, "LDA": -5.61, "HSE06": -4.87}, {"member": "n = 2 (Zr28Sr2Mo2O64)", "note": "In r²SCAN the polar cell lies 25% of the way from the pure phase to the tetragonal phase, so its piezoelectric constants can be far from an undistorted one's. The polar phase's softest strain has a modulus of 64 GPa in r²SCAN+rVV10, 37 GPa in r²SCAN, 62 GPa in PBEsol and 72 GPa in LDA, so the constants d that involve it are uncertain.", "r²SCAN+rVV10": -8.73, "r²SCAN": -26.92, "PBEsol": -7.27, "LDA": -7.15}], "agreement": {"margin": 0.05, "all methods": {"on_each_member's_sign": {"agree": 3, "disagree": 0}, "on_each_pair's_order": {"agree": 3, "disagree": 0}}, "r²SCAN against r²SCAN+rVV10": {"on_each_member's_sign": {"agree": 3, "disagree": 0}, "on_each_pair's_order": {"agree": 3, "disagree": 0}, "mean_difference": -6.25, "mean_absolute_difference_as_percent_of_the_mean_size": 104.8, "mean_absolute_difference_in_changes_between_members_as_percent_of_their_mean_size": 435.3}, "PBEsol against r²SCAN+rVV10": {"on_each_member's_sign": {"agree": 3, "disagree": 0}, "on_each_pair's_order": {"agree": 3, "disagree": 0}, "mean_difference": 0.66, "mean_absolute_difference_as_percent_of_the_mean_size": 10.5, "mean_absolute_difference_in_changes_between_members_as_percent_of_their_mean_size": 30.7}, "LDA against r²SCAN+rVV10": {"on_each_member's_sign": {"agree": 3, "disagree": 0}, "on_each_pair's_order": {"agree": 3, "disagree": 0}, "mean_difference": 0.46, "mean_absolute_difference_as_percent_of_the_mean_size": 10.8, "mean_absolute_difference_in_changes_between_members_as_percent_of_their_mean_size": 44.4}, "HSE06 against r²SCAN+rVV10": {"on_each_member's_sign": {"agree": 2, "disagree": 0}, "on_each_pair's_order": {"agree": 1, "disagree": 0}, "mean_difference": 0.87, "mean_absolute_difference_as_percent_of_the_mean_size": 17.1, "mean_absolute_difference_in_changes_between_members_as_percent_of_their_mean_size": 0.0}}}, {"quantity": "the tetragonal phase's mean static permittivity", "methods_and_checks": ["DFT, for one domain at 0 K, from structures that the learned potential PET-MAD proposed. Each functional has its own relaxations. Against measurements, the static permittivity of stress-free cells in r²SCAN+rVV10 had errors of −31 to +145% (8 values) in HfO2 and its alloys and −11 to +27% (6 values) in ZrO2 and its alloys."], "members": [{"member": "n = 0 (Zr32O64)", "r²SCAN+rVV10": 48.7, "r²SCAN": 56.8, "PBEsol": 51.5, "LDA": 40.2, "HSE06": 52.3}, {"member": "n = 1 (Zr30SrMoO64)", "r²SCAN+rVV10": 40.9, "r²SCAN": 45.4, "PBEsol": 43.8, "LDA": 37.2, "HSE06": 43.5}, {"member": "n = 2 (Zr28Sr2Mo2O64)", "r²SCAN+rVV10": 36.8, "r²SCAN": 38.9, "PBEsol": 40.2, "LDA": 39.1, "HSE06": 38.8}], "agreement": {"margin": 0.4, "all methods": {"on_each_member's_sign": {"agree": 3, "disagree": 0}, "on_each_pair's_order": {"agree": 2, "disagree": 1}}, "r²SCAN against r²SCAN+rVV10": {"on_each_member's_sign": {"agree": 3, "disagree": 0}, "on_each_pair's_order": {"agree": 3, "disagree": 0}, "mean_difference": 4.9, "mean_absolute_difference_as_percent_of_the_mean_size": 11.6, "mean_absolute_difference_in_changes_between_members_as_percent_of_their_mean_size": 50.4}, "PBEsol against r²SCAN+rVV10": {"on_each_member's_sign": {"agree": 3, "disagree": 0}, "on_each_pair's_order": {"agree": 3, "disagree": 0}, "mean_difference": 3.03, "mean_absolute_difference_as_percent_of_the_mean_size": 7.2, "mean_absolute_difference_in_changes_between_members_as_percent_of_their_mean_size": 5.0}, "LDA against r²SCAN+rVV10": {"on_each_member's_sign": {"agree": 3, "disagree": 0}, "on_each_pair's_order": {"agree": 2, "disagree": 1}, "mean_difference": -3.3, "mean_absolute_difference_as_percent_of_the_mean_size": 11.5, "mean_absolute_difference_in_changes_between_members_as_percent_of_their_mean_size": 90.8}, "HSE06 against r²SCAN+rVV10": {"on_each_member's_sign": {"agree": 3, "disagree": 0}, "on_each_pair's_order": {"agree": 3, "disagree": 0}, "mean_difference": 2.73, "mean_absolute_difference_as_percent_of_the_mean_size": 6.5, "mean_absolute_difference_in_changes_between_members_as_percent_of_their_mean_size": 13.4}}}, {"quantity": "the monoclinic phase's mean static permittivity", "methods_and_checks": ["DFT, for one domain at 0 K, from structures that the learned potential PET-MAD proposed. Each functional has its own relaxations. Against measurements, the static permittivity of stress-free cells in r²SCAN+rVV10 had errors of −31 to +145% (8 values) in HfO2 and its alloys and −11 to +27% (6 values) in ZrO2 and its alloys."], "members": [{"member": "n = 0 (Zr32O64)", "r²SCAN+rVV10": 19.8, "r²SCAN": 20.1, "PBEsol": 20.6, "LDA": 19.5, "HSE06": 19.2}, {"member": "n = 1 (Zr30SrMoO64)", "r²SCAN+rVV10": 20.9, "r²SCAN": 21.3, "PBEsol": 21.8, "LDA": 20.5, "HSE06": 20.5}, {"member": "n = 2 (Zr28Sr2Mo2O64)", "r²SCAN+rVV10": 22.4, "r²SCAN": 23.5, "PBEsol": 23.5, "LDA": 21.7, "HSE06": 22.6}], "agreement": {"margin": 0.2, "all methods": {"on_each_member's_sign": {"agree": 3, "disagree": 0}, "on_each_pair's_order": {"agree": 3, "disagree": 0}}, "r²SCAN against r²SCAN+rVV10": {"on_each_member's_sign": {"agree": 3, "disagree": 0}, "on_each_pair's_order": {"agree": 3, "disagree": 0}, "mean_difference": 0.6, "mean_absolute_difference_as_percent_of_the_mean_size": 2.9, "mean_absolute_difference_in_changes_between_members_as_percent_of_their_mean_size": 30.8}, "PBEsol against r²SCAN+rVV10": {"on_each_member's_sign": {"agree": 3, "disagree": 0}, "on_each_pair's_order": {"agree": 3, "disagree": 0}, "mean_difference": 0.933, "mean_absolute_difference_as_percent_of_the_mean_size": 4.4, "mean_absolute_difference_in_changes_between_members_as_percent_of_their_mean_size": 11.5}, "LDA against r²SCAN+rVV10": {"on_each_member's_sign": {"agree": 3, "disagree": 0}, "on_each_pair's_order": {"agree": 3, "disagree": 0}, "mean_difference": -0.467, "mean_absolute_difference_as_percent_of_the_mean_size": 2.2, "mean_absolute_difference_in_changes_between_members_as_percent_of_their_mean_size": 15.4}, "HSE06 against r²SCAN+rVV10": {"on_each_member's_sign": {"agree": 3, "disagree": 0}, "on_each_pair's_order": {"agree": 3, "disagree": 0}, "mean_difference": -0.267, "mean_absolute_difference_as_percent_of_the_mean_size": 1.9, "mean_absolute_difference_in_changes_between_members_as_percent_of_their_mean_size": 30.8}}}]}